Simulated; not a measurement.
{"formula": "CuGa2O4", "space_group": "Imma", "property": "effective masses", "method": {"name": "r²SCAN without spin–orbit coupling or phonons, as the bare bands' conductivity masses, averaged over each edge's carriers at 300 K", "program": "The DFT code and BoltzTraP2 26.3.1"}, "notes": ["A carrier's mass is the harmonic mean over directions.", "The distance to the next band is the least at one k-point, among the states within 0.1 eV of the edge.", "The masses are averaged over magnetic domains.", "The moments are held in their order, which a real crystal may have lost at 300 K. Another order, even of nearly the same energy, can halve or double a heavy mass.", "Values are capped at 50 mₑ. A heavier mass is only rough, and the interpolation's noise can make it far too light.", "The remaining notes are on the crystal's structure and ground state.", "r²SCAN can choose the wrong magnetic order, or give one to a crystal that really has none."], "caution": "Some of these results are doubtful; see the notes after them.", "values": {"electron_mass_mₑ": 16, "electron_masses_by_direction_mₑ": {"along b": 9.1, "along a": 15, "along c": "over 50"}, "electron_density_of_states_mass_mₑ": 22, "effective_density_of_conduction_states_at_300_K_per_cm3": 2.6e+21, "distance_to_the_next_conduction_band_of_its_spin_eV": 0.01, "hole_mass_mₑ": 4.0, "hole_masses_by_direction_mₑ": {"along c": 2.5, "along b": 5.4, "along a": 5.9}, "hole_density_of_states_mass_mₑ": 4.0, "effective_density_of_valence_states_at_300_K_per_cm3": 2e+20, "distance_to_the_next_valence_band_of_its_spin_eV": 0.03}, "structure": {"cell": {"a": 5.673, "b": 5.782, "c": 8.718}, "sites": [["Cu", "4c", 0.25, 0.25, 0.25], ["Ga", "4a", 0, 0, 0], ["Ga", "4e", 0, 0.25, 0.6402], ["O", "8h", 0, 0.0148, 0.2329], ["O", "8i", 0.2354, 0.25, 0.9866]], "relaxed_in": "r²SCAN", "starting_structure": "a calculated one from the Materials Project"}, "ground_state": {"method": "r²SCAN", "program": "dft", "energy_above_hull_meV_per_atom": 35, "magnetic_order": "antiferromagnetic"}, "notes_on_the_results": {"notes": ["Electrons: 9.12 mₑ along b, 15.2 along a and 120 along c, with a harmonic mean of 16.3. Their density-of-states mass, with all bands and valleys, is 22.0 mₑ. At the edge's own wavevector, the next band of its spin lies 0.17 eV higher. Among the states within 0.1 eV of the edge, that vertical distance falls to about 0.01 eV.", "HSE06 puts a band edge in another valley, so the masses may differ from these.", "The gap of these bands, 1.18 eV, is well under HSE06's, 3.21, but HSE06 can overstate the gaps of such compounds, so either may be the nearer.", "The magnetic cell is twice as large as the crystal's primitive cell. That folds the bands, so the next band can be the same one, brought from another wavevector.", "The remaining notes are on the crystal's structure and ground state.", "Learned potentials relaxed some other structures of this formula and put them higher, and DFT didn't calculate them, so one may still be lower.", "Without a U, the gap in r²SCAN of a compound with moments on an open d shell can be several times too narrow."], "on_the_method": {"known_error": "We have no test on magnets or on bands as narrow as its electrons' and holes', whose masses depend strongly on the functional, and whose real carriers often hop as small polarons."}}, "run_times": {"this_property": ["r²SCAN single point with band energies, 6 runs (28 atoms, 192 k-points, spin-polarised): from 71 s (bands at 1 k-point) to 3.2 min (bands at 320 k-points) on 16 vCPUs (AMD EPYC), summing to 14 min.", "BoltzTraP2, band interpolation and Boltzmann transport (28 atoms, 14 bands, 442 irreducible k-points): 8 s on 4 vCPUs (AMD EPYC).", "Together these used 3.6 vCPU-hours."]}}